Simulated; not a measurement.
{"title": "A matched pair for the selective deposition of Mo: MoCp₂H₂, with BuSH as the inhibitor, on W(110) and on Si₃N₄", "precursor": "MoCp₂H₂ [bis(cyclopentadienyl)dihydridomolybdenum]", "inhibitor": "BuSH [butanethiol]", "co-reactant": "H₂ [hydrogen]", "series": ["Selective deposition: each precursor, after BuSH [butanethiol], on two surfaces. The first is bare W(110), and the second is amorphous Si₃N₄ with 4.3 NH₂ and 4.3 NH per nm²", "Selective deposition: MoCp₂H₂ [bis(cyclopentadienyl)dihydridomolybdenum], after each inhibitor, on two surfaces. The first is bare W(110), and the second is amorphous Si₃N₄ with 4.3 NH₂ and 4.3 NH per nm²"], "method": "Plane-wave PAW DFT, on periodic slabs. Learned potentials quenched any glass and proposed the poses and paths, and r²SCAN+rVV10 refined the lowest, so it gives the structures, bond lengths and charges. The other functionals' energies are single points on those structures, with hybrids only where the slab has a gap. A lower pose or path may exist, and only a few sorts of first reaction were searched. On a layer those were up to three sorts at what is left of the surface, and one attack on the inhibitor.", "known_errors": "Such calculations failed our test of whether they predict a measured selectivity. A kinetic rule, which we fixed beforehand, turned their energies into a call of growth on one surface, on the other, or with no selectivity. It was right for 22 of 50 published cases (44%), where always saying “no selectivity” is right for 25. Of the 25 selective cases it got 6 and had 3 backwards, and it called 9 of the other 25 selective. Where all the functionals agreed it was right for 19 of 38. On 24 further cases it got 11, as does that same guess. This tests the slabs, the energies and that rule together, and says nothing of any one energy's accuracy. The simpler comparisons of rates that are given here weren't tested themselves, and neither they nor the methods' agreement should be read as a forecast of whether or where a film grows. Each surface is one small, ideal patch, which is taken to stay as it is. A rate is that of the most reactive site that was found, however scarce, so a face with few such sites can seem as reactive as one with many. Steps, grain boundaries, dirt, later reactions, the precursor's decomposition in the gas and the growth of nuclei are left out, so a ratio of first steps' rates isn't a film's selectivity. This method's transition states missed our check against measurements: r²SCAN+rVV10 put 18 of 19, mostly of small molecules on silicon and metals, lower against the gas than experiments do, and was off by 0.38 eV on average (76% of their mean size, or 3.7 decades in a rate at 250 °C), and rev-vdW-DF2 by 0.30 eV (59%). A second check judged r²SCAN+rVV10's mean errors by pass marks that we fixed beforehand. Its measurements are mostly of small molecules, and its desorptions mostly of weakly bound ones, near 200 K. The 55 free-energy barriers to desorption from metals were 22% off, mostly too high, which passes, but is no better than guessing one value for all (rev-vdW-DF2 was 30% off, mostly too low, and misses). Without Au and Ag r²SCAN+rVV10's error is 32%, which would miss. The 31 on bare oxides and graphite were 18% off, which passes (rev-vdW-DF2 was 29% off, and misses). The 20 prefactors of desorption were 1.5 decades off, mostly too high, which only just passes, but is no better than guessing one value for all. The 16 free-energy barriers to a first reaction on metals were 26% off, mostly too low, which misses (rev-vdW-DF2 was 26% off, mostly too low, and misses). The 14 free-energy barriers to a layer's decomposition on metals were 51% off, mostly too high, which misses, and is no better than guessing one value for all (rev-vdW-DF2 was 50% off, and misses). The worst was four times too high, in a perfect layer that left its fragments no free site, and 3 more layers gave no value. The 10 chances that a precursor reacts at a collision were 4.2 decades off, too high in 8, which misses, and is no better than guessing one value for all (rev-vdW-DF2 was 4.0 decades off, too high in 8, and misses). About half of those references are our estimates from the dose that saturates a face, whereas the calculation is for its best site. The 12 chances that H₂ or CH₄ reacts at a collision with a metal were 1.6 decades off, too high in 12, which passes (rev-vdW-DF2 was 1.0 decades off, too high in 10, and passes). The 43 full layers' densities were 27% off, which misses. On metals the outcome was right for 42 of 43 molecules that react on heating, and 18 of 27 that leave whole, which misses. Another 5 of its slowest cases hadn't ended. No rate was checked for a precursor of Mo, Ru or Hf, on a native oxide, or for any precursor on a layer. The Si₃N₄ slab isn't in its lowest form. The values here count from the slab as it was prepared, unless they say otherwise.", "definitions": "Energies are electronic ones, in eV, with no zero-point term. A binding energy, a top and a reaction energy count from the surface and the molecule apart, and are negative where they lie lower. A reaction's top is its highest saddle, or what stands in for one, and its products may lie higher still. Its barrier is that top above the whole molecule's bound state, as it's given. No barrier was searched between that state and the gas or a path's start, so the desorption barrier is taken as the binding's size. A reaction's values are those of the site where its path was followed, and its product may lie lower at another. A table of the fastest reaction's rates takes each method's own fastest at each temperature. But on a layer each reaction's way in from the gas was followed too, and gives the top where it's the harder step. A layer's loss counts from the intact layer, with any co-reactant apart. It's that of one of the better-held molecules, so a weaker one may go sooner, and the last ones later. A method that has no value for it is given r²SCAN+rVV10's in the fates. Those and the uptakes are a freshly dosed layer's, before any co-reactant. A star marks what is bound to the surface, and ·H a molecule or ligand that has taken up a hydrogen.", "rates": {"about": "Rates are by transition-state theory, from each named method's energies on r²SCAN+rVV10's structures, with a value for each temperature. The spread is the range of the methods' logarithms. rev-vdW-DF2 and optB88-vdW are close kin, so their agreement shows little. Gases are ideal, with their translation, rigid rotation, symmetry number and spin. Calculated vibrations are r²SCAN+rVV10's harmonic ones, of the whole molecule and of the surface's light atoms that it engages. A small imaginary one counts as real, and any under 50 cm⁻¹ is raised to that. Estimated vibrations come from a rule of ours, which turns a gas's rigid motions into soft vibrations and is fitted to calculated ones, so their prefactors are only typical ones. On 919 calculated states, most of them outside that fit, it misses the free energy's thermal part by 12% on average (about 13-fold in a rate at 280 °C), and by far more with bulky ligands, so it's shifted to match a like calculated state where there is one. For a bulky precursor that is bonded or reacting on an insulator's layer, that shift instead comes from fits of ours to how tightly its structure is held, made on about 4,000 calculated states. With each face left out in turn, they miss those states' thermal part by 5% on average (about threefold in a rate at 250 °C). They're less sure in the most crowded states, and at a top that is no saddle. On a conductor's layer the same fits are used, and are less sure, since they were made on insulators. They're corrected there by half of their mean miss on the clean face, for that precursor or else for others. Every site is taken to cover 0.2 nm², to match the calculated one, to ignore its neighbours and to trap each molecule that strikes it while it's empty. Desorption follows from that by detailed balance. “At once” marks a constant over kT/h, about 10¹³ s⁻¹, where this theory fails and no spread is given. A reaction's rate is how fast an unreacted site is converted for good, if that were its only reaction. A product can fall back until its by-product leaves, or until a further step uses it up, which is assumed to take a second. Only the time that a site spends unreacted is counted, so a rate can exceed that step's. A reaction with no barrier, whose product lies below the bound molecule, is taken straight from the gas, with no wait as that molecule, so its rate is an upper limit. A layer's group that leaves as a molecule counts as lost only once it's in the gas. An H atom that splits off an arriving molecule on a metal is assumed not to return. The rate includes the wait for a molecule, so it can't exceed the collisions, and methods that all reach that limit may still differ on the barrier. Tunnelling, other conformers and a weakly bound molecule's free gliding are left out, so the spread isn't the whole error. These are single steps on an ideal face, and not rates of growth.", "celsius": [150, 250, 350], "pressures_Pa": {"precursor": 10, "inhibitor": 100, "co-reactant": 100}}, "surfaces": {"W(110)": {"is": "bare W(110)", "work_function_eV": {"r²SCAN+rVV10": 4.99}}, "Si₃N₄": {"is": "amorphous Si₃N₄ with 4.3 NH₂ and 4.3 NH per nm²", "note": "This is one patch of 1.2 nm² of one glass, whose sites differ from each other and from other patches'. Its top has tetrahedra that share an edge, which may be unusually reactive.", "slab's_band_edges_from_the_vacuum_eV": {"r²SCAN+rVV10": {"highest_filled": -4.53, "lowest_empty": -0.76}, "HSE06-D3(BJ)": {"highest_filled": -5.15, "lowest_empty": -0.75}}}}, "precursor_on_the_clean_surfaces": {"W(110)": {"doubts": ["Some of these results are doubtful; see the notes after them."], "whole_molecule": {"held_by": "4 bonds between its Mo and the face's W, 8 bonds between its C and the face's W and 2 bonds between its H and the face's W", "shortest_distances_Å": {"its Mo to the face's W": 2.56, "its C to the face's W": 2.13, "its H to the face's W": 1.91}, "its_most_stretched_bond": "Mo–C, by 105%", "bader_charge_of_the_bound_molecule_e": -1.54, "binding_energy_eV": {"r²SCAN+rVV10": -5.46, "rev-vdW-DF2": -4.85, "optB88-vdW": -4.62, "spread": "0.84 eV (15%)"}, "vibrations": "calculated", "desorption": {"log10_prefactor_per_second_at_250_C": 18.5, "log10_rate_constant_per_second": {"r²SCAN+rVV10": [-47.4, -34.8, -26.3], "rev-vdW-DF2": [-40.1, -28.9, -21.3], "optB88-vdW": [-37.4, -26.7, -19.5], "spread": [10.0, 8.1, 6.8]}}}, "fastest_reaction_by_r²SCAN+rVV10_at_250_C": {"equation": "MoCp₂H₂ → MoH(C₅H₅)₂* + H*", "doubts": ["Some of these results are doubtful; see the notes after them."], "sort": "scission of its Mo–H bond", "lengths_at_its_top_Å": {"Mo–H, parting": 2.65}, "bader_charge_of_the_gas's_atoms_at_its_end_e": -1.84, "reaction_energy_eV": {"r²SCAN+rVV10": -5.64, "rev-vdW-DF2": -4.98, "optB88-vdW": -4.74, "spread": "0.90 eV (16%)"}, "vibrations": "calculated", "log10_prefactor_per_second_at_250_C": 13.7, "notes_on_the_results": {"doubts": ["By r²SCAN+rVV10 at 250 °C its H could return within a second, so its rate holds only if that H is carried off."]}}, "other_reactions": [{"equation": "MoCp₂H₂ → MoC₁₀H₁₀* + H* + H*, in which further bonds part too", "r²SCAN+rVV10": {"reaction_energy_eV": -4.5}, "notes_on_the_results": {"doubts": ["No barrier was found.", "Bonds other than its own changed too, and the energies include that."]}}], "notes_on_the_results": {"doubts": ["The bound molecule has a bond far longer than in the gas (Mo–C, by 105%), so it's only loosely called whole. Its binding, and the barriers that count from it, are those of a molecule that has already opened or partly come apart."]}}, "Si₃N₄": {"cell": "1.16 nm², 105 atoms before the gas, 1×1 k-points and 510 eV", "whole_molecule": {"held_by": "1 dihydrogen bond between its H and the face's H", "shortest_distances_Å": {"its H to the face's H": 1.98}, "bader_charge_of_the_bound_molecule_e": 0.03, "binding_energy_eV": {"r²SCAN+rVV10": -0.87, "rev-vdW-DF2": -0.76, "optB88-vdW": -0.96, "HSE06-D3(BJ)": -0.99, "ωB97M-V": -0.96, "spread": "0.23 eV (26%)"}, "vibrations": "calculated", "desorption": {"log10_prefactor_per_second_at_250_C": 17.2, "log10_rate_constant_per_second": {"r²SCAN+rVV10": [8.2, 9.9, 11.1], "rev-vdW-DF2": [9.5, 11.0, 11.9], "optB88-vdW": [7.1, 9.1, 10.4], "HSE06-D3(BJ)": [6.7, 8.7, 10.1], "ωB97M-V": [7.1, 9.1, 10.3], "spread": [2.8, 2.3, 1.8]}}}, "fastest_reaction_by_r²SCAN+rVV10_at_250_C": {"equation": "N–H* + MoCp₂H₂ → N–MoH₂(C₅H₅)* + CpH", "sort": "exchange of its C₅H₅ with the face's N–H", "lengths_at_its_top_Å": {"N–H, parting": 1.36, "H–C, forming": 1.33, "Mo–N, forming": 2.17}, "reaction_energy_with_the_by_product_in_the_gas_eV": {"r²SCAN+rVV10": 1.8, "rev-vdW-DF2": 1.73, "optB88-vdW": 1.5, "HSE06-D3(BJ)": 1.7, "ωB97M-V": 1.82, "spread": "0.32 eV (18%)"}, "the_same_with_the_product_settled_to_a_lower_form_which_the_rates_do_not_use_eV": {"r²SCAN+rVV10": 1.36, "rev-vdW-DF2": 1.35, "optB88-vdW": 1.15, "HSE06-D3(BJ)": 1.21, "ωB97M-V": 1.31, "spread": "0.21 eV (15%)"}, "desorption_barrier_of_the_by_product_eV": {"r²SCAN+rVV10": 1.24, "rev-vdW-DF2": 1.16, "optB88-vdW": 1.24, "HSE06-D3(BJ)": 1.14, "ωB97M-V": 1.03, "spread": "0.21 eV (17%)"}, "vibrations": "calculated", "log10_prefactor_per_second_at_250_C": 11.7}, "other_reactions": [{"equation": "N–H* + MoCp₂H₂ → N–MoH(C₅H₅)₂* + H₂", "r²SCAN+rVV10": {"reaction_energy_with_the_by_product_in_the_gas_eV": -0.03}}]}}, "inhibitor_on_the_clean_surfaces": {"W(110)": {"whole_molecule": {"held_by": "2 bonds between its S and the face's W", "shortest_distances_Å": {"its S to the face's W": 2.42}, "bader_charge_of_the_bound_molecule_e": -0.22, "binding_energy_eV": {"r²SCAN+rVV10": -2.16, "rev-vdW-DF2": -1.87, "optB88-vdW": -1.83, "spread": "0.33 eV (15%)"}, "vibrations": "calculated", "desorption": {"log10_prefactor_per_second_at_250_C": 18.3, "log10_rate_constant_per_second": {"r²SCAN+rVV10": [-6.5, -1.8, 1.4], "rev-vdW-DF2": [-3.0, 1.1, 3.8], "optB88-vdW": [-2.5, 1.5, 4.2], "spread": [4.0, 3.3, 2.8]}}}, "fastest_reaction_by_r²SCAN+rVV10_at_250_C": {"equation": "BuSH → SBu* + H*, by S–H scission", "doubts": ["Some of these results are doubtful; see the notes after them."], "sort": "scission of its S–H bond", "bader_charge_of_the_gas's_atoms_at_its_end_e": -1.09, "vibrations": "calculated", "notes_on_the_results": {"doubts": ["No barrier was found on the path to its product, so its rate is an upper limit."]}}, "other_reactions": [{"equation": "BuSH → C₄H₉* + S* + H*, in which further bonds part too", "doubts": ["Some of these results are doubtful; see the notes after them."], "notes_on_the_results": {"doubts": ["Bonds other than its own changed too, and the energies include that.", "A path with a saddle 0.62 eV lower was passed over, for its poorer product or its other stages.", "Its reaction energy is that of a lower form of the product, to which no way was calculated."]}}]}, "Si₃N₄": {"cell": "1.16 nm², 105 atoms before the gas, 1×1 k-points and 510 eV", "whole_molecule": {"held_by": "1 hydrogen bond between its H and the face's N and 1 hydrogen bond between its S and the face's H", "shortest_distances_Å": {"its H to the face's N": 2.03, "its S to the face's H": 2.5}, "bader_charge_of_the_bound_molecule_e": -0.04, "binding_energy_eV": {"r²SCAN+rVV10": -0.77, "rev-vdW-DF2": -0.71, "optB88-vdW": -0.87, "HSE06-D3(BJ)": -0.88, "ωB97M-V": -0.77, "spread": "0.17 eV (22%)"}, "vibrations": "calculated", "desorption": {"log10_prefactor_per_second_at_250_C": 17.4, "log10_rate_constant_per_second": {"r²SCAN+rVV10": [9.4, 10.9, 11.9], "rev-vdW-DF2": [10.1, 11.5, 12.4], "optB88-vdW": [8.2, 9.9, 11.1], "HSE06-D3(BJ)": [8.0, 9.8, 11.0], "ωB97M-V": [9.4, 10.9, 11.9], "spread": [2.1, 1.7, 1.4]}}}, "fastest_reaction_by_r²SCAN+rVV10_at_250_C": {"equation": "NH₂* + BuSH → SBu* + NH₃", "sort": "condensation of its S–H with the face's N–H group", "lengths_at_its_top_Å": {"S–H, parting": 2.42, "H–N, forming": 1.02, "Si–S, forming": 2.84}, "reaction_energy_with_the_by_product_in_the_gas_eV": {"r²SCAN+rVV10": -0.19, "rev-vdW-DF2": -0.22, "optB88-vdW": -0.29, "HSE06-D3(BJ)": -0.34, "ωB97M-V": -0.2, "spread": "0.15 eV (79%)"}, "the_same_with_the_product_settled_to_a_lower_form_which_the_rates_do_not_use_eV": {"r²SCAN+rVV10": -0.32, "rev-vdW-DF2": -0.33, "optB88-vdW": -0.42, "HSE06-D3(BJ)": -0.46, "ωB97M-V": -0.36, "spread": "0.14 eV (44%)"}, "desorption_barrier_of_the_by_product_eV": {"r²SCAN+rVV10": 0.54, "rev-vdW-DF2": 0.51, "optB88-vdW": 0.57, "HSE06-D3(BJ)": 0.56, "ωB97M-V": 0.55, "spread": "0.06 eV (11%)"}, "vibrations": "calculated", "log10_prefactor_per_second_at_250_C": 11.6}, "other_reactions": [{"equation": "BuSH → SBu* + H*, by S–H scission, opening one of the face's Si–N bonds", "notes_on_the_results": {"doubts": ["At 250 °C its product mostly falls back."]}}]}}, "inhibitor_layers": {"W(110)": {"form": "a layer of C₄H₉S from BuSH, held by S–W bonds (BuSH → C₄H₉S* + ½ H₂)", "molecules_in_the_cell": 9, "molecules_per_nm2": 6.1, "height_Å": 8.1, "bonds_to_the_face": {"S–W": {"for_each_molecule": 2.9, "mean_Å": 2.48}}, "share_of_the_face_hidden_from_above": 0.99, "widest_opening_from_above_Å": 0.4, "widest_opening_with_one_missing_Å": 3.0, "energy_of_adding_the_first_eV": {"r²SCAN+rVV10": -2.84, "rev-vdW-DF2": -2.58, "optB88-vdW": -2.56, "spread": "0.28 eV (10%)"}, "loss_by_heat": {"equation": "C₄H₉S* → C₄H₉* + S*", "doubts": ["Some of these results are doubtful; see the notes after them."], "vibrations": "calculated and estimated", "notes_on_the_results": {"doubts": ["By r²SCAN+rVV10 at 250 °C its product mostly falls back, so its rate of crossing is an upper limit on its decomposing by this path.", "In C₄H₉S* → C₄H₉* + S* nothing was followed to the gas. Its products were reached by no joined path, and may still lie far above their lowest places. So the molecule may decompose nearly as fast as it crosses that top.", "Its reaction energy is that of a lower form of the product, to which no way was calculated.", "The layer is crowded, in that its weakest molecule gains 0.6 eV less than a lone one in r²SCAN+rVV10. Any one molecule's loss can relieve that, so a fast loss may only thin the layer."]}}, "loss_by_H₂": {"equation": "C₄H₉S* + H₂ → BuSH + H*", "doubts": ["Some of these results are doubtful; see the notes after them."], "note": "In r²SCAN+rVV10 its top is crossed far faster than this, and the rate is set by the escape of what leaves.", "reaction_energy_with_the_by_product_in_the_gas_eV": {"rev-vdW-DF2": 2.11, "optB88-vdW": 2.34}, "vibrations": "calculated", "notes_on_the_results": {"doubts": ["Its path passes through a minimum at -1.21 eV in r²SCAN+rVV10, and its rate includes the wait there, with another state's vibrations standing in for that minimum's.", "Another proposed path, which might be lower, came to nothing in DFT.", "A stretch of its way has no located saddle, and a higher one may lie there.", "This is of H₂'s binding. No bound state of the whole molecule was found.", "The layer is crowded, in that its weakest molecule gains 0.6 eV less than a lone one in r²SCAN+rVV10. Any one molecule's loss can relieve that, so a fast loss may only thin the layer."]}}}, "Si₃N₄": {"height_Å": 4.0, "bonds_to_the_face": {"S–Si": {"for_each_molecule": 1.0, "mean_Å": 2.16}}, "share_of_the_face_hidden_from_above": 0.75, "widest_opening_with_one_missing_Å": 5.9, "face's_protons_left_in_the_cell": {"N–H": 9}, "energy_of_adding_the_first_eV": {"r²SCAN+rVV10": -0.42, "rev-vdW-DF2": -0.42, "optB88-vdW": -0.54, "HSE06-D3(BJ)": -0.61, "ωB97M-V": -0.45, "spread": "0.19 eV (45%)"}, "notes_on_the_results": {"doubts": ["By r²SCAN+rVV10 this form wouldn't be taken up in 100 s at 100 Pa and then stay for a second, between 100 and 300 °C, so the layer may not form."]}}}, "precursor_on_a_full_layer": {"W(110)": {"note": "These take the layer as given, though r²SCAN+rVV10 doesn't show it to stay at 150 or 250 or 350 °C.", "cell": "1.48 nm², with 210 atoms in the slab and its layer, 2×2 k-points and a cutoff of 510 eV", "whole_molecule": {"held_by": "no bond or hydrogen bond, going by distances", "shortest_distances_Å": {"its H to an inhibitor's H": 2.17}, "height_of_its_Mo_above_the_undisturbed_layer's_highest_heavy_atom_Å": 4.0, "bader_charge_of_the_bound_molecule_e": 0.0, "binding_energy_eV": {"r²SCAN+rVV10": -0.36, "rev-vdW-DF2": -0.31, "optB88-vdW": -0.5, "spread": "0.19 eV (53%)"}, "vibrations": "estimated", "desorption": {"log10_rate_constant_per_second": {"r²SCAN+rVV10": ["at once", "at once", "at once"], "rev-vdW-DF2": ["at once", "at once", "at once"], "optB88-vdW": [12.5, "at once", "at once"]}}}}, "Si₃N₄": "It wasn't calculated, since this layer isn't shown to stay at any of these temperatures, by any of the methods."}, "precursor_on_a_layer_with_one_molecule_missing": {"W(110)": {"note": "These take the layer as given, though r²SCAN+rVV10 doesn't show it to stay at 150 or 250 or 350 °C.", "cell": "1.48 nm², with 196 atoms in the slab and its layer, 2×2 k-points and a cutoff of 510 eV", "whole_molecule": {"held_by": "no bond or hydrogen bond, going by distances", "shortest_distances_Å": {"its H to an inhibitor's H": 2.14}, "height_of_its_Mo_above_the_undisturbed_layer's_highest_heavy_atom_Å": 2.2, "bader_charge_of_the_bound_molecule_e": 0.0, "binding_energy_eV": {"r²SCAN+rVV10": -0.57, "rev-vdW-DF2": -0.46, "optB88-vdW": -0.72, "spread": "0.26 eV (46%)"}, "vibrations": "estimated", "desorption": {"log10_prefactor_per_second_at_250_C": 17.0, "log10_rate_constant_per_second": {"r²SCAN+rVV10": [11.6, 12.6, "at once"], "rev-vdW-DF2": [12.9, "at once", "at once"], "optB88-vdW": [9.7, 11.2, 12.1], "spread": [3.2, null, null]}}}, "fastest_reaction_by_r²SCAN+rVV10_at_250_C": {"equation": "MoCp₂H₂ → C₁₀H₁₁Mo* + H*, by C–H scission", "doubts": ["Some of these results are doubtful; see the notes after them."], "sort": "scission of one of its C–H bonds", "lengths_at_its_top_Å": {"C–H, parting": 1.38}, "reaction_energy_eV": {"r²SCAN+rVV10": -0.08, "rev-vdW-DF2": 0.32, "optB88-vdW": 0.17, "spread": "0.40 eV"}, "vibrations": "estimated", "log10_prefactor_per_second_at_250_C": 10.1, "notes_on_the_results": {"doubts": ["By r²SCAN+rVV10 at 250 °C its H could return within a second, so its rate holds only if that H is carried off.", "Its saddle wasn't followed down to the reactants and the products.", "The search met a form of the layer that lies 0.20 eV below the one that it was given, and its energies count from that.", "The search moved inhibitors by up to 1.7 Å across the face, and the energies include that. No barrier to those moves was calculated, so the layer may block more than this shows."]}}, "other_reactions": [{"doubts": ["Some of these results are doubtful; see the notes after them."], "r²SCAN+rVV10": {"reaction_energy_eV": -0.01}, "notes_on_the_results": {"doubts": ["Its top is a constrained structure, and no saddle.", "Its top is a structure with the whole precursor held where its way in between the inhibitors was hardest in the learned potential. That top, and so the barrier, are those of getting in between the inhibitors, and not of the change in bonds.", "The search met a form of the layer that lies 0.20 eV below the one that it was given, and its energies count from that.", "The search moved inhibitors by up to 1.6 Å across the face, and the energies include that. No barrier to those moves was calculated, so the layer may block more than this shows.", "Other bonds changed too, or an inhibitor was pushed up, and the energies include that."]}}], "notes_on_the_results": {"doubts": ["The search met a form of the layer that lies 0.20 eV below the one that it was given, and its energies count from that."]}}, "Si₃N₄": "It wasn't calculated, since this layer isn't shown to stay at any of these temperatures, by any of the methods."}, "comparison": {"about": "These are calculated steps on ideal slabs, and no forecast of whether or where a film grows, even where the methods agree. A rule that we built on such steps called 22 of 50 published cases of selective deposition rightly (44%), where always saying “no selectivity” gets 25. What follows comes from the same states as the rates above. The precursor's uptake is how often an empty site gains it for at least a second. Where the bound molecule stays that long, every collision is assumed to count, less any that a calculated saddle before that state turns back. Otherwise it's the collisions times the chance of its likeliest reaction that leaves its central atom there. It has a range where a product can fall back or carry that atom off, or where the whole molecule, if it ignored its neighbours, would fill most sites but leaves within a second, as the further step that uses that state up takes a second or no time. Where r²SCAN+rVV10 has a by-product leave within that second, its calculated exit is the further step, and gives no range. By our own criterion the inhibitor stays where a lone molecule takes the layer's form within 100 s at 100 Pa, and then can't return to the gas within a second. A form that loses an H to a metal, or an acidic one to a bare metallic nitride's N or a metal's adsorbed O (whose hop to the metal is assumed), stays instead unless it's over 0.2 eV uphill in free energy, with that H adsorbed or gone as H₂ at 0.1 Pa, and always where we lack the H's energy. The layer is then taken to be complete, unless heat removes one of its molecules, or takes one over the top of a scission on a metal (other than a β hydrogen's), within a second, which may only thin it, and the precursor then has no rate. Nor has it where a form that wouldn't last crosses such a top, or loses one of two fragments other than H, sooner than it returns to the gas. Otherwise, where no form stays the surface is taken to be clean, though a few molecules may still break there, and where only another form does, whose layer wasn't calculated, the precursor has no rate. A layer is full by our own cut-off on what a further molecule gains, and a missing molecule's site is as it was before the inhibitor came. Further bonds, cross-links and reactions of a molecule's leftover ligands are left out, and only a few sorts of loss were searched. A form that has given off a by-product is assumed not to return, though on a hydroxylated oxide it might, by taking a neighbouring OH's proton.", "the_inhibitor's_fate": {"W(110)": {"r²SCAN+rVV10": ["thins or decomposes", "thins or decomposes", "thins or decomposes"], "rev-vdW-DF2": ["thins or decomposes", "thins or decomposes", "thins or decomposes"], "optB88-vdW": ["thins or decomposes", "thins or decomposes", "thins or decomposes"]}, "Si₃N₄": {"r²SCAN+rVV10": ["reacts too slowly to stay", "reacts too slowly to stay", "reacts too slowly to stay"], "rev-vdW-DF2": ["reacts too slowly to stay", "reacts too slowly to stay", "reacts too slowly to stay"], "optB88-vdW": ["reacts too slowly to stay", "reacts too slowly to stay", "reacts too slowly to stay"], "HSE06-D3(BJ)": ["reacts too slowly to stay", "reacts too slowly to stay", "reacts too slowly to stay"], "ωB97M-V": ["reacts too slowly to stay", "reacts too slowly to stay", "reacts too slowly to stay"]}}, "log10_of_the_precursor's_uptake_on_W(110)_over_that_on_Si₃N₄": {"without the inhibitor": {"r²SCAN+rVV10": [21.8, 18.7, 16.6], "rev-vdW-DF2": [21.3, 18.3, 16.2], "optB88-vdW": [18.5, 16.1, 14.3], "spread": [3.3, 2.6, 2.3]}}, "at_250_C": {"without the inhibitor": "By r²SCAN+rVV10, on W(110) the precursor binds by 5.5 eV and stays, and is assumed to be taken up at every collision, which is an upper limit, as any barrier on its way in is left out. On W(110) its bound state already has a bond far longer than in the gas, and so is partly reacted. On Si₃N₄ the precursor is taken up by reacting (N–H* + MoCp₂H₂ → N–MoH₂(C₅H₅)* + CpH), at under 10^-10 s⁻¹. Its calculated uptake is at least tenfold faster on W(110) by all 3 methods."}}, "run_times": {"about": "Measured hours of all the calculations that this pair draws on, most of which other records share. A card is a GPU.", "programs": ["dft", "dft", "PET-MAD-S 1.6.0", "simple-dftd3 1.7"], "r²SCAN+rVV10": {"core_hours": 1970.49, "card_hours": 0.19}, "rev-vdW-DF2": {"core_hours": 225.66}, "optB88-vdW": {"core_hours": 224.72}, "HSE06-D3(BJ)": {"core_hours": 15.4, "card_hours": 0.07}, "ωB97M-V": {"core_hours": 61.92, "card_hours": 0.12}, "searches, and other runs": {"core_hours": 703.01, "card_hours": 0.29}}}